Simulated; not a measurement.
{"formula": "Sc7C5", "space_group": "C2/m", "property": "surface energy and work function", "of": {"face": "(0 0 1)", "termination": "half a plane of C, with Sc at 0.51 Å beneath it as cut"}, "method": {"name": "r²SCAN on a slab", "program": "dft", "known_error": "In our r²SCAN tests, work functions were 0.2 eV too low on average and up to 0.7 (37 faces of 16 crystals), and five elements' mean surface energies within 21% of measurement; compounds' are untested."}, "notes": ["The surface stress is rough: in our test on one face of a metal, it went from 0.8 to 1.9 N/m with the mesh and the thickness.", "The cut leaves half of one plane on each side, and a face that ends in a whole plane can have very different values.", "The cut breaks 38.7 Sc–Sc (3.05 to 3.17 Å) and 27.6 Sc–C (2.29 to 2.56 Å) bonds per nm², for the two new faces together.", "The slab is bare and stoichiometric. A learned potential (PET-OMat) chose its cut and starting positions, from which r²SCAN relaxed it. A reconstruction may have been missed, and no other thickness was tried."], "caution": "Some of these results are doubtful; see the notes after them.", "values": {"surface_energy_J_per_m2": 1.51, "work_function_eV": 3.24, "tensile_surface_stress_averaged_over_directions_N_per_m": 1.7, "outer_atoms_move_out_from_slab_middle_A": {"C": -1.65}}, "structure": {"cell": {"a": 10.917, "b": 3.316, "c": 9.795, "beta": 106.17}, "sites": [["Sc", "2a", 0, 0, 0], ["Sc", "4i", 0.1511, 0, 0.5542], ["Sc", "4i", 0.2347, 0, 0.8642], ["Sc", "4i", 0.4541, 0, 0.714], ["C", "2d", 0, 0.5, 0.5], ["C", "4i", 0.1913, 0, 0.309], ["C", "4i", 0.3849, 0, 0.0746]], "relaxed_in": "r²SCAN", "starting_structure": "a calculated one from the Alexandria database", "slab": {"atoms": 48, "thickness_A": 18.8, "surface_cell": {"a": 5.7, "b": 6.63, "gamma": 73.1}}}, "ground_state": {"method": "r²SCAN", "program": "dft", "energy_above_hull_meV_per_atom": 83, "magnetic_order": "none"}, "notes_on_the_results": {"notes": ["Relaxing forms new C–C bonds of 1.47 Å.", "It moves C atoms by up to 2.2 Å, so the values are of a face that has rearranged, and may no longer end as it was cut.", "Another cut of this face gives 1.23 J/m², as the mean of its two sides."]}, "run_times": {"this_property": ["The learned potential PET-OMat, first guess at the structure, which DFT may not use (12 atoms): 11 s on 4 vCPUs (Intel Xeon).", "The learned potential PET-OMat, screening and relaxations of candidate slabs, 3 runs (at most 112 atoms): from 60 s (1 face) to 9.0 min (14 faces) on 16 vCPUs, summing to 11 min.", "r²SCAN relaxation in a fixed cell, 4 runs (cell with vacuum): from 48 s (24 atoms, 121 k-points, 5 steps) to 2.6 min (48 atoms, 33 k-points, 7 steps) on 16 vCPUs (AMD EPYC), summing to 7.1 min.", "r²SCAN single point (48 atoms, 68 k-points, cell with vacuum): 7 s on one H100 GPU.", "r²SCAN single point, 3 runs (12 atoms): from 2.6 min (1,190 k-points) to 3.0 min (1,428 k-points) on 4 vCPUs (Intel Xeon), summing to 8.2 min.", "r²SCAN single point, 4 runs: from 65 s (24 atoms, 170 k-points, cell with vacuum) to 91 s (60 atoms, 51 k-points, cell with vacuum) on 16 vCPUs (AMD EPYC), summing to 5.3 min.", "Together these used 6.9 vCPU-hours and 7 s of an H100.", "These runs were for 4 cuts of its faces together."]}}